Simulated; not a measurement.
{"formula": "Pb2ZrTiO6", "space_group": "R3m", "property": "a dopant's or impurity's charge states, levels and formation energy", "of": {"defect": "V on Ti's site"}, "series": ["Guests on Ti's site in Pb2ZrTiO6 (R3m)", "V on Ti's site in different crystals"], "results": {"r²SCAN": {"method": {"name": "r²SCAN supercell at one k-point, searched from several starting structures in PBEsol, corrected for its size, and set against HSE06's band edges, with the energies of the states that are stable or nearly so from a larger supercell of 130 atoms", "program": "VASP 6.6.1 for the supercells and the alignment of the band edges, and our DFT code for the host's permittivities, gap in HSE06 and competing phases, with our own scripts for the search, the relaxations and the size correction", "known_error": "As it's run here, against 45 measured levels of 3d metals on a site (19 in Si or Ge), this method was 0.21 eV off on average, or 17% of the gap (101% at worst), and mostly too high, where guessing mid-gap is 24% off. Any that it didn't find in the gap (8) count as at its edge. That missed our pass mark, since it often mistook the change from one guest to another. As it's run here, 30 levels of 3d metals were 0.19 eV from measured ones on average, or 22% of their mean depth, and mostly too high. Any that it didn't find in the gap (1) count as at its edge. The tests of the method as it's run here weren't blind: the calculation, and our rules for which values count, were refined after results on those cases had been seen, though nothing was fitted to them. With earlier builds and no larger supercell, a blind test passed our mark on 28 levels of Ti to Cu, nearly all in tetrahedral semiconductors, whose depths were 0.18 eV from measured ones on average (21% of the mean depth), though both in gaps of over 3.5 eV were 0.8 eV too high. Formation energies were checked only for 8 interstitial 3d metals in Si, and were 0.43 eV (16%) from measured ones on average, and mostly too low.", "formation_energies": "They are VASP's, all lowered by 0.07 eV, which is our DFT code's difference from it on single points at a charge of +1, each with its own elements. That is because VASP's PAW files here are lighter."}, "values": {"host_band_gap_in_HSE06_eV": 3.88, "stable_charges": [1, 0, -1, -2], "transition_levels": [{"charges": "+1/0", "above_valence_band_eV": 1.99, "below_conduction_band_eV": 1.89}, {"charges": "0/-1", "above_valence_band_eV": 2.51, "below_conduction_band_eV": 1.37}, {"charges": "-1/-2", "above_valence_band_eV": 3.26, "below_conduction_band_eV": 0.62}], "formation_energy_with_fermi_level_at_valence_band_top_eV": {"+1": -1.35, "0": 0.64, "-1": 3.15, "-2": 6.41}, "formation_energy_with_fermi_level_in_mid_gap_eV": 0.59, "growth_for_these_energies": {"favours_the_defect": "most", "chemical_potentials_from_elements_at_0_K_eV": {"V": -3.65, "Ti": -5.26}, "in_equilibrium_with": ["the phases into which the crystal would decompose, in its place", "elemental Pb", "solid PbO from the Materials Project", "solid Pb₄V₂O₉ from the Materials Project", "solid PbTiO₃ from the Materials Project"]}, "unpaired_electrons": {"+1": 0, "0": 1, "-1": 2, "-2": 3}, "capture_of_a_carrier": {"charge_before": 0, "captures": "hole", "zero_phonon_line_eV": 1.99, "relaxation_energy_eV": 0.88, "mean_phonon_energy_meV": 68, "huang_rhys_factor": null, "classical_barrier_to_nonradiative_capture_eV": 0.35, "emission_peak_if_radiative_eV": 1.11, "emission_width_at_300_K_eV": 0.62}, "further_charges_may_be_stable": true}, "bader_charges": {"method": "Bader's partition of r²SCAN's density in our DFT code, on VASP's structures and spins, in units of e. They are usually much smaller than formal charges.", "by_the_cell's_charge": {"+1": {"guest": 2.37, "atom_that_it_replaces": 2.35, "nearest_neighbours": [{"element": "O", "count": 6, "mean_charge": -1.21, "in_the_perfect_crystal": -1.3}]}, "0": {"guest": 2.19, "atom_that_it_replaces": 2.35, "nearest_neighbours": [{"element": "O", "count": 5, "mean_charge": -1.26, "in_the_perfect_crystal": -1.3}]}, "−1": {"guest": 1.96, "atom_that_it_replaces": 2.35, "nearest_neighbours": [{"element": "O", "count": 6, "mean_charge": -1.32, "in_the_perfect_crystal": -1.3}]}, "−2": {"guest": 1.72, "atom_that_it_replaces": 2.35, "nearest_neighbours": [{"element": "O", "count": 6, "mean_charge": -1.33, "in_the_perfect_crystal": -1.3}]}}}, "second_code": {"method": "Our DFT code repeated the stable states in r²SCAN as single points on VASP's structures and spins, with its own PAW files and its own energies of the elements. It then searched each for a lower electronic state, with the spin free and the atoms held. The structures, the band edges, any change in a larger supercell and any hydrogen-like estimate are taken from the first calculation, so those aren't checked.", "levels_above_valence_band": {"(+1/0)": {"VASP_eV": 1.99, "dft_eV": 2.01, "difference_as_percent_of_the_gap": 0.5}, "(0/−1)": {"VASP_eV": 2.51, "dft_eV": 2.56, "difference_as_percent_of_the_gap": 1.1}, "(−1/−2)": {"VASP_eV": 3.26, "dft_eV": 3.26, "difference_as_percent_of_the_gap": 0.1}}, "formation_energy_from_the_elements_in_mid_gap": {"VASP_eV": 2.27, "dft_eV": 2.21, "difference_as_percent": -2.9}, "search_by_charge": {"+1": "It found no state more than 0.05 eV lower.", "0": "It found no state more than 0.05 eV lower.", "−1": "It found no state more than 0.05 eV lower.", "−2": "It found no state more than 0.05 eV lower."}}, "g0w0": {"method": "Our DFT code ran G₀W₀ from r²SCAN, without spin–orbit coupling, on the host's own cell, with a k-mesh of 4×4×4, and on the defect's closed shells, with the supercell's 60 sites and one k-point. A closed shell's quasiparticle gives the level with the atoms held, and our own code corrects that for the cell's size, taking its charge as a point. VASP's energy of the relaxation that follows is added where an electron leaves, and subtracted where one arrives. A level that takes several electrons at once is the mean of its steps. These levels weren't converged in the cell's size or checked against measurements, and a d or f level can depend strongly on the functional from which G₀W₀ starts.", "host's_gap_eV": 4.11, "levels": {"(+1/0)": {"r²SCAN's_level_as_percent_of_HSE06's_gap": 51, "G₀W₀'s_level_above_its_valence_band_eV": 2.07, "as_percent_of_its_gap": 50, "steps": [{"from_charge": 1, "to_charge": 0, "G₀W₀'s_level_with_the_atoms_held_eV": 2.96, "r²SCAN's_relaxation_energy_eV": 0.95, "change_in_a_larger_supercell_eV": 0.06}]}}}}, "HSE06": {"method": {"name": "HSE06 supercell at one k-point, with the atoms relaxed from where r²SCAN left them after a search in PBEsol, and also from where the other hybrid did, and corrected for its size, with r²SCAN's changes of energy in a larger supercell of 130 atoms", "program": "Our DFT code, after the semilocal runs in VASP 6.6.1, with our own scripts for the search, the relaxations and the size correction", "known_error": "As it's run here, against 45 measured levels of 3d metals on a site (19 in Si or Ge), this method was 0.18 eV off on average, or 16% of the gap (101% at worst), where guessing mid-gap is 24% off. Any that it didn't find in the gap (7) count as at its edge. That missed our pass mark, since it often mistook the change from one guest to another. As it's run here, 30 levels of 3d metals were 0.18 eV from measured ones on average, or 21% of their mean depth. Any that it didn't find in the gap (5) count as at its edge. The tests of the method as it's run here weren't blind: the calculation, and our rules for which values count, were refined after results on those cases had been seen, though nothing was fitted to them."}, "values": {"host_band_gap_eV": 3.92, "stable_charges": null, "transition_levels": [{"charges": "+1/0", "above_valence_band_eV": 1.53, "below_conduction_band_eV": 2.39}, {"charges": "0/-1", "above_valence_band_eV": 2.22, "below_conduction_band_eV": 1.7}], "capture_of_a_carrier": {"charge_before": -1, "captures": "hole", "zero_phonon_line_eV": 2.22, "relaxation_energy_eV": 1.18, "mean_phonon_energy_meV": 68, "huang_rhys_factor": null, "classical_barrier_to_nonradiative_capture_eV": 0.23, "emission_peak_if_radiative_eV": 1.04, "emission_width_at_300_K_eV": 0.72}}}, "DD-RSH-CAM": {"method": {"name": "DD-RSH-CAM supercell at one k-point, with the atoms relaxed from where r²SCAN left them after a search in PBEsol, and also from where the other hybrid did, and corrected for its size, with r²SCAN's changes of energy in a larger supercell of 130 atoms", "program": "Our DFT code, after the semilocal runs in VASP 6.6.1, with our own scripts for the search, the relaxations and the size correction", "known_error": "As it's run here, against 42 measured levels of 3d metals on a site (19 in Si or Ge), this method was 0.23 eV off on average, or 19% of the gap (89% at worst), where guessing mid-gap is 24% off. Any that it didn't find in the gap (7) count as at its edge. That missed our pass mark, since it often mistook the change from one guest to another. It gave no value for 3 more. As it's run here, 27 levels of 3d metals were 0.44 eV from measured ones on average, or 51% of their mean depth. We count that as a miss. Any that it didn't find in the gap (7) count as at its edge. It gave no value for 3 more, which may be the harder ones. The tests of the method as it's run here weren't blind: the calculation, and our rules for which values count, were refined after results on those cases had been seen, though nothing was fitted to them."}, "values": {"host_band_gap_eV": 4.42, "stable_charges": null, "transition_levels": [{"charges": "+1/0", "above_valence_band_eV": 1.24, "below_conduction_band_eV": 3.18}, {"charges": "0/-1", "above_valence_band_eV": 1.96, "below_conduction_band_eV": 2.45}], "capture_of_a_carrier": {"charge_before": 0, "captures": "electron", "zero_phonon_line_eV": 2.45, "relaxation_energy_eV": 1.51, "mean_phonon_energy_meV": 85, "huang_rhys_factor": null, "classical_barrier_to_nonradiative_capture_eV": 0.15, "emission_peak_if_radiative_eV": 0.94, "emission_width_at_300_K_eV": 0.88}}}}, "agreement": "This defect has no settled list of stable charges in HSE06 or DD-RSH-CAM, so the functionals aren't compared on those, or on whether it has donor or acceptor levels. Of the levels that can be compared, (+1/0) differs most: r²SCAN, HSE06 and DD-RSH-CAM put it 51%, 39% and 28% of the way up their gaps, and differ by 23% of the gap. These results aren't independent: the hybrids start from r²SCAN's structures and spins, or from each other's, and try no other charge, and r²SCAN takes HSE06's band edges. At a charge of −3 their spins differ, with a net moment of 0 μB in r²SCAN, 4 μB in HSE06 and 4 μB in DD-RSH-CAM.", "formation_energy_from_the_elements_in_mid_gap": {"about": "The guest comes from its element at 0 K, and any atom that it replaces returns to its own, so no compound limits their chemical potentials. The Fermi level is in the middle of HSE06's gap, and each method has its own lowest charge there. The elements have r²SCAN's structures and magnetic orders in each method, but for weak moments and moves worth under 0.05 eV, and any change that r²SCAN found in a larger supercell is added in each. Unless it's noted otherwise, the r²SCAN and rev-vdW-DF2 values are VASP's, shifted by our DFT code's difference from it on single points in r²SCAN. The HSE06 value comes from the same code and supercells as its levels, with no dispersion forces. The rev-vdW-DF2 value comes from single points in VASP on r²SCAN's structures and spins, at each charge within 0.5 eV of the lowest in r²SCAN. HSE06's and rev-vdW-DF2's formation energies haven't been checked against measurements.", "r²SCAN": {"program": "VASP, shifted towards our DFT code", "charge": 1, "energy_eV": 2.21}, "HSE06": {"no_value": "It isn't settled in this method."}, "rev-vdW-DF2": {"program": "VASP, shifted towards our DFT code", "charge": 1, "energy_eV": 2.14}, "agreement": {"on_the_sign": "they agree", "spread_eV": 0.07, "spread_as_percent_of_the_mean_size": 3}}, "explaining_quantities": {"about": "These are for the first supercell, and the charges that came out stable, except those whose energy is only an estimate. Each functional relaxes from the last one's structure, and stops once it's predicted to gain under 8 meV more (16 in r²SCAN, after its first step), so distances may be a few hundredths of an Å off its own minimum, or still the last one's. One k-point can split bonds that should be equal, by as much as 6% for a soft centre in a narrow gap, and so a splitting of that size doesn't show a real distortion. A guest's move off its site may be false too. Orbitals are Kohn–Sham ones at the supercell's one k-point, which misses the band edges, and count from that functional's own valence-band top with no correction for the cell's charge, so they aren't transition levels. The nearest atoms needn't all be bonded.", "host_band_edges_on_r²SCAN's_structure_with_the_mean_potentials_aligned": {"r²SCAN": {"valence_band_top_eV": 0.0, "conduction_band_bottom_eV": 2.99}, "HSE06": {"valence_band_top_eV": -0.43, "conduction_band_bottom_eV": 3.45}}, "host_static_permittivity_in_r²SCAN_principal_values": [30.0, 177.4, 177.4], "r²SCAN": {"moments_and_shares": "within VASP's atomic spheres", "nearest_atoms_of_the_replaced_atom_Å": {"O": [1.9, 1.9, 1.9, 2.07, 2.07, 2.07]}, "by_charge": {"+1": {"no_atom_moved_in_this_functional": true, "nearest_atoms_Å": {"O": [1.78, 1.78, 1.79, 2.05, 2.07, 2.07]}, "guest_off_its_site_Å": 0.04, "largest_move_of_a_host_atom_Å": 0.1, "the_cell's_moment_μB": 0, "highest_filled_orbital": {"eV": -0.27, "percent_on_the_guest": 0}, "lowest_empty_orbital": {"eV": 2.02, "percent_on_the_guest": 77}}, "0": {"nearest_atoms_Å": {"O": [1.74, 1.97, 1.98, 2.01, 2.02, 2.13]}, "guest_off_its_site_Å": 0.08, "largest_move_of_a_host_atom_Å": 0.28, "the_cell's_moment_μB": 1, "moment_on_the_guest_μB": 0.97, "highest_filled_orbital": {"eV": 1.19, "percent_on_the_guest": 79}, "lowest_empty_orbital": {"eV": 2.41, "percent_on_the_guest": 78}}, "-1": {"nearest_atoms_Å": {"O": [1.99, 2.0, 2.01, 2.04, 2.04, 2.04]}, "guest_off_its_site_Å": 0.07, "largest_move_of_a_host_atom_Å": 0.11, "the_cell's_moment_μB": 2, "moment_on_the_guest_μB": 1.76, "highest_filled_orbital": {"eV": 1.89, "percent_on_the_guest": 83}, "lowest_empty_orbital": {"eV": 2.82, "percent_on_the_guest": 80}}, "-2": {"nearest_atoms_Å": {"O": [2.05, 2.06, 2.06, 2.06, 2.06, 2.06]}, "guest_off_its_site_Å": 0.1, "largest_move_of_a_host_atom_Å": 0.18, "the_cell's_moment_μB": 3, "moment_on_the_guest_μB": 2.26, "highest_filled_orbital": {"eV": 2.77, "percent_on_the_guest": 74}, "lowest_empty_orbital": {"eV": 3.18, "percent_on_the_guest": 12}}}}, "HSE06": {"moments_and_shares": "Hirshfeld's and Voronoi's, in our DFT code", "nearest_atoms_of_the_replaced_atom_Å": {"O": [1.88, 1.88, 1.89, 2.09, 2.09, 2.09]}, "by_charge": {"+1": {"is_settled": false, "nearest_atoms_Å": {"O": [1.72, 1.73, 1.74, 2.08, 2.1, 2.1]}, "guest_off_its_site_Å": 0.05, "largest_move_of_a_host_atom_Å": 0.13, "the_cell's_moment_μB": 0, "highest_filled_orbital": {"eV": -0.27, "percent_on_the_guest": 0}, "lowest_empty_orbital": {"eV": 3.16, "percent_on_the_guest": 65}}, "0": {"is_settled": false, "nearest_atoms_Å": {"O": [1.7, 1.96, 1.96, 2.02, 2.03, 2.15]}, "guest_off_its_site_Å": 0.08, "largest_move_of_a_host_atom_Å": 0.3, "the_cell's_moment_μB": 1, "moment_on_the_guest_μB": 0.95, "highest_filled_orbital": {"eV": 0.23, "percent_on_the_guest": 54}, "lowest_empty_orbital": {"eV": 3.65, "percent_on_the_guest": 64}}, "-1": {"is_settled": false, "nearest_atoms_Å": {"O": [2.0, 2.0, 2.02, 2.06, 2.06, 2.06]}, "guest_off_its_site_Å": 0.09, "largest_move_of_a_host_atom_Å": 0.11, "the_cell's_moment_μB": 2, "moment_on_the_guest_μB": 1.78, "highest_filled_orbital": {"eV": 0.95, "percent_on_the_guest": 68}, "lowest_empty_orbital": {"eV": 4.08, "percent_on_the_guest": 33}}, "-3": {"is_settled": false, "nearest_atoms_Å": {"O": [1.95, 1.96, 2.03, 2.04, 2.06, 2.07]}, "guest_off_its_site_Å": 0.11, "largest_move_of_a_host_atom_Å": 0.21, "the_cell's_moment_μB": 4, "moment_on_the_guest_μB": 1.78, "highest_filled_orbital": {"eV": 2.12, "percent_on_the_guest": 0}, "lowest_empty_orbital": {"eV": 3.81, "percent_on_the_guest": 46}}}}, "DD-RSH-CAM": {"moments_and_shares": "Hirshfeld's and Voronoi's, in our DFT code", "nearest_atoms_of_the_replaced_atom_Å": {"O": [1.88, 1.88, 1.88, 2.09, 2.09, 2.1]}, "by_charge": {"+1": {"is_settled": false, "nearest_atoms_Å": {"O": [1.72, 1.72, 1.73, 2.09, 2.11, 2.12]}, "guest_off_its_site_Å": 0.06, "largest_move_of_a_host_atom_Å": 0.13, "the_cell's_moment_μB": 0, "highest_filled_orbital": {"eV": -0.24, "percent_on_the_guest": 0}, "lowest_empty_orbital": {"eV": 3.81, "percent_on_the_guest": 65}}, "0": {"is_settled": false, "nearest_atoms_Å": {"O": [1.68, 1.95, 1.96, 2.02, 2.03, 2.16]}, "guest_off_its_site_Å": 0.08, "largest_move_of_a_host_atom_Å": 0.3, "the_cell's_moment_μB": 1, "moment_on_the_guest_μB": 0.98, "highest_filled_orbital": {"eV": -0.28, "percent_on_the_guest": 1}, "lowest_empty_orbital": {"eV": 4.37, "percent_on_the_guest": 60}}, "-1": {"is_settled": false, "nearest_atoms_Å": {"O": [2.01, 2.01, 2.01, 2.05, 2.06, 2.06]}, "guest_off_its_site_Å": 0.1, "largest_move_of_a_host_atom_Å": 0.1, "the_cell's_moment_μB": 2, "moment_on_the_guest_μB": 1.81, "highest_filled_orbital": {"eV": 0.02, "percent_on_the_guest": 38}, "lowest_empty_orbital": {"eV": 4.76, "percent_on_the_guest": 1}}, "-3": {"is_settled": false, "nearest_atoms_Å": {"O": [1.98, 1.98, 2.04, 2.04, 2.05, 2.06]}, "guest_off_its_site_Å": 0.11, "largest_move_of_a_host_atom_Å": 0.21, "the_cell's_moment_μB": 4, "moment_on_the_guest_μB": 1.81, "highest_filled_orbital": {"eV": 1.28, "percent_on_the_guest": 0}, "lowest_empty_orbital": {"eV": 4.47, "percent_on_the_guest": 18}}}}}, "structure": {"host": {"relaxed_in": "r²SCAN", "relaxed_by": "our DFT code", "cell": {"a": 5.734, "c": 14.243}, "sites": [["Pb", "3a", 0, 0, 0], ["Pb", "3a", 0, 0, 0.4975], ["Zr", "3a", 0, 0, 0.7297], ["Ti", "3a", 0, 0, 0.2297], ["O", "9b", 0.1667, 0.8333, 0.2936], ["O", "9b", 0.1768, 0.8232, 0.7988]], "starting_structure": "a calculated one from the Materials Project"}, "defect_in_r²SCAN": {"supercell_vectors_Å": [[5.734, -6.621, -4.748], [-2.867, 8.276, -4.748], [5.734, 6.621, 4.748]], "the_16_nearest_atoms_from_the_guest_by_charge_Å": {"+1": [["O", 1.35, -0.77, 0.86], ["O", -1.35, -0.78, 0.86], ["O", -0.01, 1.58, 0.84], ["O", 0.0, -1.52, -1.37], ["O", 1.33, 0.78, -1.38], ["O", -1.33, 0.77, -1.38], ["Pb", 0.01, 0.02, -3.3], ["Pb", 0.0, 3.35, -1.02], ["Pb", -2.92, -1.66, -1.01], ["Pb", 2.94, -1.65, -1.01], ["Pb", -0.01, -3.36, 1.43], ["Pb", -2.92, 1.68, 1.42], ["Pb", 2.92, 1.69, 1.43], ["Pb", 0.01, 0.01, 3.78], ["Zr", 0.0, -3.26, -2.39], ["Zr", 0.0, 3.33, 2.33]], "0": [["O", 1.24, -0.72, 0.98], ["O", -0.21, 1.72, 0.94], ["O", -1.57, -0.73, 0.95], ["O", 1.21, 0.9, -1.32], ["O", -0.16, -1.51, -1.33], ["O", -1.45, 0.8, -1.34], ["Pb", -0.08, 0.03, -3.28], ["Pb", -2.79, -1.58, -0.95], ["Pb", -0.04, 3.26, -0.94], ["Pb", -2.77, 1.64, 1.42], ["Pb", -0.02, -3.3, 1.47], ["Pb", 3.04, -1.71, -1.02], ["Pb", 2.92, 1.68, 1.45], ["Pb", 0.06, 0.01, 3.8], ["Zr", 2.79, 1.69, -2.36], ["Zr", -0.01, -3.27, -2.35]], "-1": [["O", 0.0, 1.71, 1.03], ["O", 1.45, -0.89, 1.05], ["O", -1.47, -0.88, 1.06], ["O", -0.01, -1.57, -1.31], ["O", -1.38, 0.79, -1.28], ["O", 1.38, 0.79, -1.29], ["Pb", 0.0, 0.02, -3.22], ["Pb", -2.8, -1.62, -0.83], ["Pb", 2.81, -1.61, -0.83], ["Pb", 0.01, 3.27, -0.82], ["Pb", 0.0, -3.19, 1.52], ["Pb", 2.8, 1.63, 1.52], ["Pb", -2.79, 1.65, 1.53], ["Pb", 0.02, 0.02, 3.86], ["Zr", 2.87, 1.66, -2.31], ["Zr", -2.87, 1.68, -2.3]], "-2": [["O", 1.4, 0.79, -1.28], ["O", -1.4, 0.82, -1.27], ["O", -1.5, -0.89, 1.1], ["O", -0.03, -1.62, -1.28], ["O", 1.49, -0.92, 1.1], ["O", 0.0, 1.74, 1.1], ["Pb", 0.01, 0.02, -3.17], ["Pb", -2.77, -1.6, -0.82], ["Pb", 0.0, 3.22, -0.79], ["Pb", 2.79, -1.61, -0.8], ["Pb", 0.01, -3.13, 1.54], ["Pb", 2.78, 1.61, 1.56], ["Pb", -2.77, 1.65, 1.56], ["Pb", 0.03, 0.04, 3.91], ["Zr", 2.88, 1.66, -2.3], ["Zr", -2.87, 1.7, -2.29]]}}}, "notes": {"on all the methods": ["Charges from +1 to −3 were calculated, in a supercell of 60 atoms whose images lie 10.0 Å apart. There, at one mean-value k-point, away from Γ, VASP relaxed 54 defect structures with PBEsol, and then, with r²SCAN, the best at each charge that the defect held. A relaxation stops, often at its first step in the second functional, once it is predicted to gain under 4 meV more in the first or 8 meV in the second (16 after its first step), and that gain is counted. One that runs out of steps may have up to 50 meV left. The size correction (after Kumagai and Oba) uses a static permittivity of 30 to 177 by axis. Of the structures in PBEsol, 24 began from random distortions, at charges of +1, 0, −1 and −2. Where PBEsol left other forms near the best there, the lowest few were relaxed in r²SCAN too. That stage found no clearly lower state that is counted. Since the first supercell's size can decide between close structures, one more of them, at a charge of −2, was relaxed in r²SCAN in a larger one too. No clearly lower state came of that.", "Only the nearest neighbours are listed, so longer bonds may be left out.", "Every value leaves out spin–orbit coupling, which in r²SCAN narrows the host's gap by 0.03 eV (1%).", "The host was relaxed with its symmetry kept. On a coarser k-mesh that both codes took, VASP's gap with the supercell's PAW files differs from our DFT code's in HSE06 by −0.056 eV (−1.4%), and in DD-RSH-CAM by +0.013 eV (+0.3%). The conduction-band bottom is set by our DFT code's gap, so depths below it from VASP's cells would change by as much against VASP's own.", "DD-RSH-CAM's share of exact exchange comes from the electronic permittivity in r²SCAN, and wasn't made self-consistent. Fitted to the screening in the random-phase approximation on r²SCAN's bands, its inverse range is 1.40 Å⁻¹.", "The search can still miss a lower structure. In 91 settled defects of a random sample, twelve further random starting structures at each charge that they held lowered the least energy at some Fermi level by over 0.1 eV in 11, in r²SCAN's first supercell. The median of those falls was 0.4 eV (17% of the gap), and the largest 1.9 eV. Counting unstable charges too, 27 of 424 states fell by over 0.1 eV. This record's values include no such further random structures.", "To scale any error here, 0.1 eV is 2.6% of this crystal's gap in HSE06. The tests and other runs of ours that the methods' notes cite mostly used earlier builds of the programs."], "on r²SCAN": ["At a charge of −3, HSE06's search found another spin lower, by up to 2.50 eV. That may not have been run or counted in r²SCAN, so its energy there may be too high, and a level wrong or missing.", "Aligned by the mean electrostatic potential, HSE06's valence-band top lies 0.43 eV below r²SCAN's, and its conduction-band bottom 0.46 eV above r²SCAN's, whose gap is 2.99 eV with the supercell's settings. Unless it is said below, a deep level stays put while those edges move, so its depth changes by that edge's shift.", "With r²SCAN, VASP also relaxed the states that are stable or nearly so in a larger supercell, of 130 atoms whose images lie 12.8 Å apart, and corrected them likewise. That changed their energies by −0.01 eV at +1, +0.05 eV at 0, +0.02 eV at −1 and +0.03 eV at −2. The results include those changes, while the structures and the relaxation that follows a capture are the first cell's. Any other charge takes the change of the nearest one that was repeated. Counting from the valence-band top, the first cell alone gave (+1/0) at 1.92 eV; (0/−1) at 2.54 eV; (−1/−2) at 3.25 eV.", "At a charge of +1, it has 6 O at 1.78 to 2.07 Å, where Ti had 6 O at 1.89 to 2.09 Å. At a charge of 0, with one unpaired electron and 88% of the atoms' spin on one V, it has 6 O at 1.74 to 2.13 Å, where Ti had 6 O at 1.89 to 2.09 Å. At a charge of −1, with two unpaired electrons and 93% of the atoms' spin on one V, it has 6 O at 1.99 to 2.04 Å, where Ti had 6 O at 1.89 to 2.09 Å. At a charge of −2, with three unpaired electrons and 79% of the atoms' spin on one V, it has 6 O at 2.06 Å, where Ti had 6 O at 1.89 to 2.09 Å.", "These energies put the crystal 31 meV per atom above its competing phases of other formulas, so it is taken as level with them, which narrows the chemical potentials' range or fixes them.", "At a charge of 0 the defect can capture a hole from the valence-band top, which frees 1.99 eV. The atoms then move, by 6.0 amu^½ Å in mass-weighted distance, and give 0.88 eV to phonons, so the emission peaks at 1.11 eV. Of that relaxation, 0.32 eV is the correction for the cell's size, mostly for the ions' polarisation beyond it. The motion and its forces are only those within the cell. By the forces that set off that motion, the phonons' mean energy is 68 meV. That makes the band 0.58 eV wide at half its height in the cold, and 0.62 eV at 300 K. The two states' parabolas cross 0.35 eV up, which is the classical barrier to capture without light. Any error in HSE06's gap passes into these energies. Stiff modes rule the phonons' mean energy, and far softer ones the atoms' motion, so that Huang–Rhys factor can't be trusted. This isn't the light of a transition within V's own d or f shells, which wasn't calculated. In our tests of an earlier version of this method in GaN, emission peaks were 0.15 to 0.9 eV too low, or 4 to 26% of its gap.", "Where V has a partly filled d or f shell, its levels are less sure, since r²SCAN misplaces such a shell.", "No formation energy is given at a charge of −3, where the spin that lay lowest in PBEsol had some of its charge in a band, so that the one that was kept may be an excited state.", "O₂ is taken as no richer than at 1000 K and 1 bar, and all else is at 0 K. With the Fermi level less than 1.35 eV above the valence-band top, or less than 0.73 eV below the conduction-band bottom, its energy is below zero, so it would form until it had pushed the Fermi level back.", "In such a compound of Pb and Ti, HSE06's gap may be too wide as well as too narrow, and the levels' depths err with it. The edges' error also passes into the formation energies of charged states, and of those with a shallow or localised carrier.", "The chemical potentials rest on energies at 0 K in r²SCAN, by our DFT code, of the elements, the host and any competing phases, each relaxed within its symmetry and searched for lower magnetic states in small cells. Those phases were picked from lists of known and predicted crystals by earlier calculations and learned potentials' estimates, so one may have been missed. Unmeasured cells that seem to be only the host with a little of the guest weren't counted."], "on HSE06": ["Our DFT code then relaxed the perfect cell and seven of the defect's structures in HSE06, on the same lattice. The perfect cell's atoms moved by up to 0.04 Å, which gained 0.07 eV, and the defect's structures were given the same moves beforehand. The valence-band top and the gap of 3.92 eV are HSE06's by our DFT code for the crystal's own cell, whose atoms were relaxed likewise, but on a k-mesh and with its symmetry kept. That widened the gap by 0.04 eV.", "A charge of −3 isn't counted, since its last carriers may belong to the host, and stay near the defect only in so small a cell. But it may be a real state of the defect.", "At each structure's end our DFT code searched for a lower electronic state, with the net spin free. The atoms were held in that search, so it can miss a state that is lower only once they have moved. At a charge of −3 the state that counts is that search's, with four unpaired electrons, and lies 2.50 eV below the state with no net spin from which the search began, which is part of its gain on relaxing.", "At a charge of −3 the defect was also relaxed from the structure and spin that it has in DD-RSH-CAM, which gave no clearly lower state that it holds tightly.", "With r²SCAN, VASP also relaxed the states that are stable or nearly so in a larger supercell, of 130 atoms whose images lie 12.8 Å apart, and corrected them likewise. That changed their energies by −0.01 eV at +1, +0.05 eV at 0, +0.02 eV at −1 and +0.03 eV at −2. HSE06 wasn't run in that cell, and its energies at those charges are given the same changes. Any other charge takes the change of the nearest one that was repeated.", "As the Fermi level rises through the gap, the defect's charge seems to go from +1 to 0, then −1, then −3. (+1/0) lies 1.53 eV above the valence-band top and 2.39 eV below the conduction-band bottom. (0/−1) lies 2.22 eV above the valence-band top and 1.70 eV below the conduction-band bottom. (−1/−3) isn't settled, and came out 2.82 eV above the valence-band top and 1.10 eV below the conduction-band bottom. It takes more than one electron at once (negative U), and there the charge −2 lies 0.60 eV higher.", "Counting from the valence-band top, the study from r²SCAN's energies, in HSE06's gap of 3.88 eV on r²SCAN's structure, has (+1/0) at 1.99 eV; (0/−1) at 2.51 eV; (−1/−2) at 3.26 eV.", "At a charge of +1, it has 6 O at 1.72 to 2.10 Å, where Ti had 6 O at 1.87 to 2.11 Å. At a charge of 0, with one unpaired electron and 84% of the atoms' spin on one V, it has 6 O at 1.70 to 2.15 Å, where Ti had 6 O at 1.87 to 2.11 Å. At a charge of −1, with two unpaired electrons and 89% of the atoms' spin on one V, it has 6 O at 2.00 to 2.06 Å, where Ti had 6 O at 1.87 to 2.11 Å. At a charge of −3, with four unpaired electrons and 86% of the atoms' spin on one V and two Ti, it has 6 O at 1.95 to 2.07 Å, where Ti had 6 O at 1.87 to 2.11 Å.", "The defect's own relaxation in HSE06 gained 0.03 eV at +1, 0.02 eV at 0, 0.02 eV at −1, 0.14 eV at −2 and 2.75 eV at −3.", "At a charge of −1 the defect can capture a hole from the valence-band top, which frees 2.22 eV. The atoms then move, by 5.5 amu^½ Å in mass-weighted distance, and give 1.18 eV to phonons, so the emission peaks at 1.04 eV. Of that relaxation, 0.32 eV is the correction for the cell's size, mostly for the ions' polarisation beyond it. The motion and its forces are only those within the cell. By the forces that set off that motion, the phonons' mean energy is 68 meV. That makes the band 0.67 eV wide at half its height in the cold, and 0.72 eV at 300 K. The two states' parabolas cross 0.23 eV up, which is the classical barrier to capture without light. Any error in HSE06's gap passes into these energies. Stiff modes rule the phonons' mean energy, and far softer ones the atoms' motion, so that Huang–Rhys factor can't be trusted. This isn't the light of a transition within V's own d or f shells, which wasn't calculated. This hybrid's light, as it's calculated here, wasn't checked against measurement.", "Where V has a partly filled d or f shell, its levels are less sure, since its starting structures and spins come from semilocal functionals, and a hybrid too can misplace such a shell.", "In such a compound of Pb and Ti, HSE06's gap may be too wide as well as too narrow, and the levels' depths err with it."], "on DD-RSH-CAM": ["Our DFT code then relaxed the perfect cell and seven of the defect's structures in DD-RSH-CAM, on the same lattice. The perfect cell's atoms moved by up to 0.06 Å, which gained 0.17 eV, and the defect's structures were given the same moves beforehand. The valence-band top and the gap of 4.42 eV are DD-RSH-CAM's by our DFT code for the crystal's own cell, whose atoms were relaxed likewise, but on a k-mesh and with its symmetry kept. That widened the gap by 0.05 eV. DD-RSH-CAM's share of exact exchange falls from 100% at short range to 16% at long range, which is the inverse of the crystal's electronic permittivity, and is half way between at 0.3 Å. Where a band edge is made of d levels whose shell isn't full, DD-RSH-CAM's gap can be far too wide: by 1 to 3 eV in the monoxides from MnO to NiO (Liu et al., 2020, J. Phys.: Condens. Matter 32, 015502). In our tests it is 0.7 eV too wide in TiO₂, whose shell is empty, and in LiCoO₂, whose cobalt has no moment, it is 6.5 eV where HSE06 gives 4.2.", "A charge of −3 isn't counted, since its last carriers may belong to the host, and stay near the defect only in so small a cell. But it may be a real state of the defect.", "At each structure's end our DFT code searched for a lower electronic state, with the net spin free. The atoms were held in that search, so it can miss a state that is lower only once they have moved. For the states that count it found none more than 0.03 eV lower.", "At a charge of −3 the defect was also relaxed from the structure and spin that it has in HSE06, which gave the state that counts, whose gain on relaxing is from there.", "With r²SCAN, VASP also relaxed the states that are stable or nearly so in a larger supercell, of 130 atoms whose images lie 12.8 Å apart, and corrected them likewise. That changed their energies by −0.01 eV at +1, +0.05 eV at 0, +0.02 eV at −1 and +0.03 eV at −2. DD-RSH-CAM wasn't run in that cell, and its energies at those charges are given the same changes. Any other charge takes the change of the nearest one that was repeated.", "As the Fermi level rises through the gap, the defect's charge seems to go from +1 to 0, then −1, then −3. (+1/0) lies 1.24 eV above the valence-band top and 3.18 eV below the conduction-band bottom. (0/−1) lies 1.96 eV above the valence-band top and 2.45 eV below the conduction-band bottom. (−1/−3) isn't settled, and came out 2.74 eV above the valence-band top and 1.68 eV below the conduction-band bottom. It takes more than one electron at once (negative U), and there the charge −2 lies 0.84 eV higher.", "Counting from the valence-band top, the study from r²SCAN's energies, in HSE06's gap of 3.9 eV, has (+1/0) at 1.99 eV; (0/−1) at 2.51 eV; (−1/−2) at 3.26 eV. That puts (+1/0) 1.89 eV, (0/−1) 1.37 eV and (−1/−2) 0.62 eV below HSE06's conduction-band bottom.", "At a charge of +1, it has 6 O at 1.72 to 2.12 Å, where Ti had 6 O at 1.86 to 2.11 Å. At a charge of 0, with one unpaired electron and 84% of the atoms' spin on one V, it has 6 O at 1.68 to 2.16 Å, where Ti had 6 O at 1.86 to 2.11 Å. At a charge of −1, with two unpaired electrons and 91% of the atoms' spin on one V, it has 6 O at 2.01 to 2.06 Å, where Ti had 6 O at 1.86 to 2.11 Å. At a charge of −3, with four unpaired electrons and 88% of the atoms' spin on one V and two Ti, it has 6 O at 1.98 to 2.06 Å, where Ti had 6 O at 1.86 to 2.11 Å.", "The defect's own relaxation in DD-RSH-CAM gained 0.08 eV at +1, 0.04 eV at 0, 0.04 eV at −1, 0.28 eV at −2 and 0.03 eV at −3.", "At a charge of 0 the defect can capture an electron from the conduction-band bottom, which frees 2.45 eV. The atoms then move, by 6.9 amu^½ Å in mass-weighted distance, and give 1.51 eV to phonons, so the emission peaks at 0.94 eV. Of that relaxation, 0.35 eV is the correction for the cell's size, mostly for the ions' polarisation beyond it. The motion and its forces are only those within the cell. By the forces that set off that motion, the phonons' mean energy is 85 meV. That makes the band 0.84 eV wide at half its height in the cold, and 0.88 eV at 300 K. The two states' parabolas cross 0.15 eV up, which is the classical barrier to capture without light. Any error in DD-RSH-CAM's gap passes into these energies. Stiff modes rule the phonons' mean energy, and far softer ones the atoms' motion, so that Huang–Rhys factor can't be trusted. This isn't the light of a transition within V's own d or f shells, which wasn't calculated. This hybrid's light, as it's calculated here, wasn't checked against measurement.", "Where V has a partly filled d or f shell, its levels are less sure, since its starting structures and spins come from semilocal functionals, and a hybrid too can misplace such a shell."]}, "run_times": ["HSE06 single point, with a search for lower states, in our DFT code, 2 runs (60 atoms): 232 to 2,159 s each on 8 vCPUs (AMD EPYC, Intel Xeon).", "HSE06 relaxation, with a search for lower states, in our DFT code, 10 runs (60 atoms): 218 to 9,397 s each on 8 vCPUs (AMD EPYC, Intel Xeon).", "HSE06 band edges of the host in our DFT code (10 atoms): 26 s on 16 vCPUs (AMD EPYC).", "HSE06 relaxation of the host's own cell in our DFT code (10 atoms): 149 s on 8 vCPUs (Intel Xeon).", "HSE06 band edges of the host in our DFT code (10 atoms): 80 s on 8 vCPUs (Intel Xeon).", "DD-RSH-CAM single point, with a search for lower states, in our DFT code, 2 runs (60 atoms): 562 to 3,922 s each on 8 vCPUs (AMD EPYC, Intel Xeon).", "DD-RSH-CAM relaxation, with a search for lower states, in our DFT code, 9 runs (60 atoms): 348 to 23,839 s each on 8 vCPUs (AMD EPYC, Intel Xeon).", "DD-RSH-CAM band edges of the host in our DFT code (10 atoms): 46 s on 16 vCPUs (AMD EPYC).", "DD-RSH-CAM relaxation of the host's own cell in our DFT code (10 atoms): 126 s on 8 vCPUs (AMD EPYC).", "DD-RSH-CAM band edges of the host in our DFT code (10 atoms): 94 s on 8 vCPUs (AMD EPYC).", "HSE06 single point of a reference in our DFT code, 2 runs (1 to 2 atoms): 21 to 37 s each on 8 vCPUs (AMD EPYC).", "r²SCAN single point, with a search for lower states, in our DFT code, 5 runs (60 atoms): 42 to 395 s each on 8 vCPUs (AMD EPYC, Intel Xeon).", "r²SCAN single point of a reference in our DFT code, 2 runs (1 to 2 atoms): 3 to 6 s each on 8 vCPUs (AMD EPYC).", "G₀W₀ of the host in our DFT code (10 atoms): 34 s on 16 vCPUs (Intel Xeon).", "G₀W₀ of a doped supercell in our DFT code (60 atoms): 117 s on 16 vCPUs (Intel Xeon)."]}